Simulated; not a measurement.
{"formula": "Li2PbGeSe2S2", "space_group": "C2", "property": "Bader charges", "method": {"name": "r²SCAN, with Bader's analysis of the density", "program": "our DFT code", "known_error": "In our tests on over 100 crystals, our DFT code's and VASP's mean charges of an element differed by 0.01 e in the median, and by about 0.3 e at most, in perchlorates, where our DFT code's match a calculation with all the electrons."}, "notes": ["A Bader charge is not an oxidation state: in a salt it's usually smaller, and in an alloy it also counts how the atoms share the space.", "Our own script averages the atoms' charges, and gives any maximum of the density on a bond between two like atoms of a non-metal or metalloid to those atoms.", "The values leave out spin–orbit coupling.", "The remaining notes are on the crystal's structure and ground state.", "The gap in r²SCAN is typically 20 to 30% too narrow, by our tests.", "With spin–orbit coupling a gap in r²SCAN is usually too narrow, so it needn't be nearer the real one than the gap without."], "structure": {"cell": {"a": 10.445, "b": 6.706, "c": 6.662, "beta": 128.58}, "sites": [["Li", "4c", 0.2513, 0, 0.2687], ["Pb", "2a", 0, 0.4678, 0], ["Ge", "2b", 0, 0.0199, 0.5], ["Se", "4c", 0.166, 0.8117, 0.8612], ["S", "4c", 0.1523, 0.2091, 0.4482]], "relaxed_in": "r²SCAN", "starting_structure": "a calculated one from the Open Quantum Materials Database"}, "values": {"mean_charges_e": {"Li": 0.89, "Pb": 1.08, "Ge": 1.25, "Se": -0.96, "S": -1.1}, "mean_basin_volumes_Å3": {"Li": 3.9, "Pb": 26.3, "Ge": 13.6, "Se": 35.4, "S": 31.9}}, "ground_state": {"method": "r²SCAN", "program": "our DFT code", "energy_above_hull_meV_per_atom": 13, "magnetic_order": "none"}, "run_times": {"this_property": ["Our DFT code, r²SCAN single point with Bader charges (8 atoms, 6×6×6 k-mesh): 35 s on 4 vCPUs (Intel Xeon)."]}}